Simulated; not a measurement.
{"series": "Wet etching by water, with 2 further water molecules: Si–NHSiH₃, with NH₂ or F on the centre", "what_changes": "the number of F groups on the centre", "about": "These values are gathered from the members' own records, and the series may have further members that aren't given here. A pair of members is compared in the methods that have both. The methods disagree on it if two put it in opposite orders, each by more than any stated margin, and it's otherwise too close to tell if one is within that margin. Signs are counted likewise. A percentage is null where the mean size is within the margin. Agreement between methods doesn't show that they're right.", "quantities": [{"quantity": "the free-energy barrier at 25 °C, in kJ/mol, as the largest rise from the separate reactants, their complex or an intermediate", "methods_and_checks": ["Each cluster is a free molecule, whose name gives the bond that breaks after a dash, or as atoms 1 and 2 of its SMILES, and one step's rate isn't a film's etch rate. The functionals' values are def2-TZVPD single points by PySCF 2.15.1, in SMD water unless another continuum is named, on B3LYP-D4's structures, which a learned potential proposed, and with B3LYP-D4's vibrations. Any CCSD(T) is Psi4 1.11's DLPNO, with MP2's correction to the basis limit and ωB97M-V's solvation. The separate reactants are the cluster alone, and the etchant with its waters, each at 1 mol/L but for water, which is pure. Every method's barrier is along the path whose top is the lowest found by ωB97M-V, though it may start from a minimum beside that path, and every method's highest free energy is on that same path, which needn't be the lowest by the other methods. These calculations missed their check against measurements. ωB97M-V's barriers are 13 kJ/mol (17%) off on average for molecules in water, and order 49 of 53 clearly different pairs rightly, but its differences are about as far off as the measured ones are large. Against films' etch rates it's 27 kJ/mol (30%) off for Si, Ge and their compounds, and 44 (54%) too low for metals' oxides. It orders only 24 of 35 clear pairs of films rightly, and wrongly makes nitride faster than silica in dilute HF, and Ge slower than Si in H₂O₂."], "members": [{"member": "Si(NH₂)₂F–NHSiH₃", "note": "Associative.", "ωB97M-V": 67.5, "PBE0-D3(BJ)": 59.1, "r²SCAN-D4": 55.0, "LC-ωPBE-D3(BJ)": 62.5, "CCSD(T)": 80.4, "ωB97M-V in C-PCM": 69.2}, {"member": "SiF₃–NHSiH₃", "note": "Associative.", "ωB97M-V": 41.0, "LC-ωPBE-D3(BJ)": 44.5, "CCSD(T)": 53.7, "ωB97M-V in C-PCM": 47.8}]}, {"quantity": "the path's highest free energy above the separate reactants at 25 °C, in kJ/mol", "methods_and_checks": ["Each cluster is a free molecule, whose name gives the bond that breaks after a dash, or as atoms 1 and 2 of its SMILES, and one step's rate isn't a film's etch rate. The functionals' values are def2-TZVPD single points by PySCF 2.15.1, in SMD water unless another continuum is named, on B3LYP-D4's structures, which a learned potential proposed, and with B3LYP-D4's vibrations. Any CCSD(T) is Psi4 1.11's DLPNO, with MP2's correction to the basis limit and ωB97M-V's solvation. The separate reactants are the cluster alone, and the etchant with its waters, each at 1 mol/L but for water, which is pure. Every method's barrier is along the path whose top is the lowest found by ωB97M-V, though it may start from a minimum beside that path, and every method's highest free energy is on that same path, which needn't be the lowest by the other methods. These calculations missed their check against measurements. ωB97M-V's barriers are 13 kJ/mol (17%) off on average for molecules in water, and order 49 of 53 clearly different pairs rightly, but its differences are about as far off as the measured ones are large. Against films' etch rates it's 27 kJ/mol (30%) off for Si, Ge and their compounds, and 44 (54%) too low for metals' oxides. It orders only 24 of 35 clear pairs of films rightly, and wrongly makes nitride faster than silica in dilute HF, and Ge slower than Si in H₂O₂."], "members": [{"member": "Si(NH₂)₂F–NHSiH₃", "ωB97M-V": 67.5, "PBE0-D3(BJ)": 55.4, "r²SCAN-D4": 42.5, "LC-ωPBE-D3(BJ)": 62.3, "CCSD(T)": 80.4, "ωB97M-V in C-PCM": 69.2}, {"member": "SiF₃–NHSiH₃", "ωB97M-V": 41.0, "LC-ωPBE-D3(BJ)": 44.5, "CCSD(T)": 53.7, "ωB97M-V in C-PCM": 47.8}]}, {"quantity": "the free energy of the whole reaction with the neutral reagent, between separate molecules with no explicit water at 25 °C, in kJ/mol", "methods_and_checks": ["Each cluster is a free molecule, whose name gives the bond that breaks after a dash, or as atoms 1 and 2 of its SMILES, and one step's rate isn't a film's etch rate. The functionals' values are def2-TZVPD single points by PySCF 2.15.1, in SMD water unless another continuum is named, on B3LYP-D4's structures, which a learned potential proposed, and with B3LYP-D4's vibrations. Any CCSD(T) is Psi4 1.11's DLPNO, with MP2's correction to the basis limit and ωB97M-V's solvation. The separate reactants are the cluster alone, and the etchant with its waters, each at 1 mol/L but for water, which is pure.", "Against eight measured equilibria, ωB97M-V's net reactions are 28 kJ/mol (109%) too favourable for the four in which HF replaces a borate's OH, and 6 (47%) off on average for the rest."], "members": [{"member": "Si(NH₂)₂F–NHSiH₃", "ωB97M-V": -39.7, "PBE0-D3(BJ)": -36.4, "r²SCAN-D4": -41.8, "LC-ωPBE-D3(BJ)": -35.8, "CCSD(T)": -38.2, "ωB97M-V in C-PCM": -43.9}, {"member": "SiF₃–NHSiH₃", "ωB97M-V": -30.4, "PBE0-D3(BJ)": -28.5, "r²SCAN-D4": -34.3, "LC-ωPBE-D3(BJ)": -26.5, "CCSD(T)": -30.7, "ωB97M-V in C-PCM": -35.9}], "agreement": {"margin": 4.0, "all methods": {"on_each_member's_sign": {"agree": 2, "disagree": 0}, "on_each_pair's_order": {"agree": 1, "disagree": 0}}, "PBE0-D3(BJ) against ωB97M-V": {"on_each_member's_sign": {"agree": 2, "disagree": 0}, "on_each_pair's_order": {"agree": 1, "disagree": 0}, "mean_difference": 2.6, "mean_absolute_difference_as_percent_of_the_mean_size": 7.4, "mean_absolute_difference_in_changes_between_members_as_percent_of_their_mean_size": 15.1}, "r²SCAN-D4 against ωB97M-V": {"on_each_member's_sign": {"agree": 2, "disagree": 0}, "on_each_pair's_order": {"agree": 1, "disagree": 0}, "mean_difference": -3.0, "mean_absolute_difference_as_percent_of_the_mean_size": 8.6, "mean_absolute_difference_in_changes_between_members_as_percent_of_their_mean_size": 19.4}, "LC-ωPBE-D3(BJ) against ωB97M-V": {"on_each_member's_sign": {"agree": 2, "disagree": 0}, "on_each_pair's_order": {"agree": 1, "disagree": 0}, "mean_difference": 3.9, "mean_absolute_difference_as_percent_of_the_mean_size": 11.1, "mean_absolute_difference_in_changes_between_members_as_percent_of_their_mean_size": 0.0}, "CCSD(T) against ωB97M-V": {"on_each_member's_sign": {"agree": 2, "disagree": 0}, "on_each_pair's_order": {"agree": 1, "disagree": 0}, "mean_difference": 0.6, "mean_absolute_difference_as_percent_of_the_mean_size": 2.6, "mean_absolute_difference_in_changes_between_members_as_percent_of_their_mean_size": 19.4}, "ωB97M-V in C-PCM against ωB97M-V": {"on_each_member's_sign": {"agree": 2, "disagree": 0}, "on_each_pair's_order": {"agree": 1, "disagree": 0}, "mean_difference": -4.85, "mean_absolute_difference_as_percent_of_the_mean_size": 13.8, "mean_absolute_difference_in_changes_between_members_as_percent_of_their_mean_size": 14.0}}}]}